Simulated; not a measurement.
{"formula": "La4GeBi2Se", "space_group": "P2/m", "property": "relaxed structure and formation energy", "method": {"name": "r²SCAN+rVV10", "program": "dft"}, "notes": ["A learned potential took the relaxation's first steps, and DFT finished it. No distortion of lower symmetry was looked for, except any that an order of spins or orbitals brings, so the crystal may be unstable against one.", "The values with spin–orbit coupling rest on a further run, with no atom moved. All the others leave it out.", "The hull is built from a list of measured and predicted phases of these elements, in the same method. Most of those were relaxed by a learned potential and then loosely by DFT, which in a few left the potential's cell as it was.", "Without spin–orbit coupling, which lowers free atoms of Tl, Pb, Bi and Po, the cohesive energy is too high.", "The states at the Fermi level are averaged over about 0.1 eV.", "A label such as La1 counts that element's sites, in the structure's order.", "The formation energy is relative to double hcp La, diamond Ge, rhombohedral Bi and trigonal Se.", "Our list of phases has no other structure of this formula, so none was compared."], "values": {"formation_energy_eV_per_atom": -1.467, "energy_above_hull_meV_per_atom": 29, "cohesive_energy_eV_per_atom": 5.06, "band_gap_eV": 0.0, "states_at_fermi_level_per_eV_per_atom": 0.13, "unenhanced_sommerfeld_coefficient_mJ_per_K2_per_mol_of_atoms": 0.3, "density_g_per_cm3": 7.11, "volume_Å3_per_atom": 32.84, "magnetic_order": "none", "formation_energy_with_spin_orbit_eV_per_atom": -1.467, "band_gap_with_spin_orbit_eV": 0.0, "states_at_fermi_level_with_spin_orbit_per_eV_per_atom": 0.14, "dimensions_of_bonding": 3, "is_polar": false, "nearest_neighbours_Å": {"La–Ge": 3.09, "La–Se": 3.15, "La–Bi": 3.25}, "neighbours": {"La1": "1 Ge at 3.09 Å, 2 Se at 3.16 Å and 3 Bi (2 at 3.25 and 1 at 3.31 Å)", "La2": "2 Ge at 3.12 Å, 1 Se at 3.15 Å and 3 Bi (1 at 3.25 and 2 at 3.29 Å)", "Ge": "6 La (2 at 3.09 and 4 at 3.12 Å) [octahedron, angles 87 to 93°]", "Bi1": "6 La at 3.25 Å [octahedron, angles 86 to 94°]", "Bi2": "6 La (4 at 3.29 and 2 at 3.31 Å) [octahedron, angles 87 to 93°]", "Se": "6 La (2 at 3.15 and 4 at 3.16 Å) [SeLa₆ octahedron, angles 87 to 93°]"}, "lowest_mixture_of_other_formulas": [{"formula": "LaBi", "space_group": "Fm-3m", "share_of_atoms": 0.5, "formation_energy_eV_per_atom": -1.305, "structure_is_from": "the Materials Project"}, {"formula": "La3GeSe2", "space_group": "Immm", "share_of_atoms": 0.375, "formation_energy_eV_per_atom": -1.928, "structure_is_from": "OQMD"}, {"formula": "LaGe", "space_group": "Cmcm", "share_of_atoms": 0.125, "formation_energy_eV_per_atom": -0.961, "structure_is_from": "the Materials Project"}], "energy_above_that_mixture_meV_per_atom": 29}, "structure": {"cell": {"a": 7.816, "b": 4.524, "c": 7.871, "beta": 109.31}, "sites": [["La", "2m", 0.2477, 0, 0.7649], ["La", "2n", 0.2401, 0.5, 0.2324], ["Ge", "1a", 0, 0, 0], ["Bi", "1f", 0, 0.5, 0.5], ["Bi", "1g", 0.5, 0, 0.5], ["Se", "1e", 0.5, 0.5, 0]], "relaxed_in": "r²SCAN+rVV10", "before_relaxation": {"source": "a calculated one from the Alexandria database", "space_group": "P2/m", "cell": {"a": 7.84, "b": 4.538, "c": 7.914, "beta": 109.28}, "sites": [["La", "2m", 0.2488, 0, 0.7662], ["La", "2n", 0.2401, 0.5, 0.2315], ["Ge", "1a", 0, 0, 0], ["Bi", "1f", 0, 0.5, 0.5], ["Bi", "1g", 0.5, 0, 0.5], ["Se", "1e", 0.5, 0.5, 0]]}}, "notes_on_the_results": {"notes": ["No lower state came from starting with parallel spins.", "It has no gap, as the valence and conduction bands overlap, by at least 0.65 eV.", "With spin–orbit coupling it has no gap, as the valence and conduction bands overlap by at least 0.60 eV. Without it there is none, as they overlap by at least 0.65 eV. The two overlaps come from different k-points, so a change in them needn't all be the coupling's."], "on_the_method": {"known_error": "On compounds with a large volume per atom in our tests, it missed measured formation enthalpies by 0.06 eV per atom and volumes by 1.7% on average. Its competing phases and elements may have used any of our builds. Put on one zero, their energies agreed within 0.13 meV per atom in nine of ten, but about one magnetic run in fifty ended in another state."}}, "run_times": {"relaxation_and_ground_state": ["The learned potential PET-MAD, first guess at the structure, which DFT may not use (8 atoms): 14 s on 4 vCPUs (AMD EPYC).", "r²SCAN+rVV10 single point, 2 runs (8 atoms): 15 s (32 k-points, spin-polarised) and 15 s (120 k-points, light settings) on 4 vCPUs (AMD EPYC).", "r²SCAN+rVV10 single point, 3 runs (8 atoms): from 9 s (120 k-points, spin-polarised, light settings) to 12 s (336 k-points) on 16 vCPUs (AMD EPYC), summing to 31 s.", "r²SCAN+rVV10 relaxation (8 atoms, 128 k-points, 5 steps): 14 s on 16 vCPUs (AMD EPYC).", "r²SCAN+rVV10 single point with band energies, 3 runs (8 atoms, 168 k-points): from 8 s (bands at 10 k-points) to 15 s (bands at 265 k-points) on 16 vCPUs (AMD EPYC), summing to 32 s.", "r²SCAN+rVV10 single point with density of states (8 atoms, 80 k-points, 640-point k-mesh for the density of states): 6 s on 16 vCPUs (AMD EPYC).", "r²SCAN+rVV10+SOC single point with density of states (8 atoms, 80 k-points, 640-point k-mesh for the density of states): 51 s on 16 vCPUs (AMD EPYC).", "r²SCAN+rVV10+SOC single point with band energies (8 atoms, 80 k-points, bands at 15 k-points): 18 s on 16 vCPUs (AMD EPYC).", "Together these used 43 vCPU-minutes."]}}